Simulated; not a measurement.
{"formula": "Cu7Sn", "space_group": "Fm-3m", "property": "relaxed structure and formation energy", "method": {"name": "r²SCAN", "program": "dft", "known_error": "On alloys and other crystals with few anions or none in our tests, it missed measured formation enthalpies by 0.05 eV per atom and volumes by 1.5% on average. Its competing phases and elements may have used any of our builds. Put on one zero, their energies agreed within 0.13 meV per atom in nine of ten, but about one magnetic run in fifty ended in another state."}, "notes": ["A learned potential took the relaxation's first steps, and DFT finished it. No distortion of lower symmetry was looked for, except any that an order of spins or orbitals brings, so the crystal may be unstable against one.", "The values with spin–orbit coupling rest on a further run, with no atom moved. All the others leave it out.", "The hull is built from a list of measured and predicted phases of these elements, in the same method. Most of those were relaxed by a learned potential and then loosely by DFT, which in a few left the potential's cell as it was.", "In our tests the cohesive energies of 22 transition metals missed by 0.4 eV per atom on average, and a compound carries its elements' errors in proportion.", "The states at the Fermi level are averaged over about 0.1 eV.", "A label such as Cu1 counts that element's sites, in the structure's order.", "The formation energy is relative to fcc Cu and grey Sn.", "Our list of phases has no other structure of this formula, so none was compared.", "r²SCAN puts grey tin, the reference for Sn, about 0.1 eV per atom too far below white tin, the metal (against the real difference in Mehl et al., arXiv:2010.07168). So a metal's formation energy can be about 0.1 eV too high for each Sn atom, as our fit to measured intermetallics also finds, with a wide scatter. That changes its energy above the hull only where elemental Sn is a competing phase."], "values": {"formation_energy_eV_per_atom": 0.059, "energy_above_hull_meV_per_atom": 59, "cohesive_energy_eV_per_atom": 3.76, "band_gap_eV": 0.0, "states_at_fermi_level_per_eV_per_atom": 0.24, "unenhanced_sommerfeld_coefficient_mJ_per_K2_per_mol_of_atoms": 0.56, "density_g_per_cm3": 9.16, "volume_Å3_per_atom": 12.77, "magnetic_order": "none", "formation_energy_with_spin_orbit_eV_per_atom": 0.059, "band_gap_with_spin_orbit_eV": 0.0, "states_at_fermi_level_with_spin_orbit_per_eV_per_atom": 0.24, "dimensions_of_bonding": 3, "is_polar": false, "nearest_neighbours_Å": {"Cu–Cu": 2.62, "Cu–Sn": 2.62}, "neighbours": {"Cu1": "12 Cu at 2.62 Å [cuboctahedron]", "Cu2": "10 Cu at 2.62 Å and 2 Sn at 2.62 Å [cuboctahedron]", "Sn": "12 Cu at 2.62 Å [cuboctahedron]"}, "lowest_mixture_of_other_formulas": [{"formula": "Cu", "share_of_atoms": 0.875}, {"formula": "Sn", "share_of_atoms": 0.125}], "energy_above_that_mixture_meV_per_atom": 59}, "structure": {"cell": {"a": 7.421}, "sites": [["Cu", "4a", 0, 0, 0], ["Cu", "24d", 0, 0.25, 0.25], ["Sn", "4b", 0.5, 0.5, 0.5]], "relaxed_in": "r²SCAN", "before_relaxation": {"source": "a guess, made by putting other elements into a known structure and scaling its cell", "space_group": "Fm-3m", "cell": {"a": 7.467}, "sites": [["Cu", "4a", 0, 0, 0], ["Cu", "24d", 0, 0.25, 0.25], ["Sn", "4b", 0.5, 0.5, 0.5]]}}, "notes_on_the_results": {"notes": ["No lower state came from starting with parallel spins."]}, "run_times": {"relaxation_and_ground_state": ["The learned potential PET-MAD, first guess at the structure, which DFT may not use (8 atoms): 11 s on 4 vCPUs (AMD EPYC).", "r²SCAN single point, 5 runs (8 atoms): from 5 s (7×7×7 k-mesh, light settings) to 8 s (1,024 k-points) on 4 vCPUs (AMD EPYC), summing to 32 s.", "r²SCAN relaxation (8 atoms, 7×7×7 k-mesh, 5 steps): 8 s on 4 vCPUs (AMD EPYC).", "r²SCAN single point with band energies (8 atoms, 432 k-points, bands at 83 k-points): 9 s on 4 vCPUs (AMD EPYC).", "r²SCAN single point with density of states (8 atoms, 6×6×6 k-mesh, 12×12×12 k-mesh for the density of states): 9 s on 4 vCPUs (AMD EPYC).", "r²SCAN+SOC single point with density of states (8 atoms, 6×6×6 k-mesh, 12×12×12 k-mesh for the density of states): 9 s on 16 vCPUs (AMD EPYC).", "Together these used 7.0 vCPU-minutes."]}}